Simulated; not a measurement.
{"formula": "MgPd6Au5", "space_group": "Cmmm", "property": "electric field gradients and quadrupole couplings", "method": {"name": "r²SCAN", "program": "dft", "known_error": "In our tests on 74 crystals, 83 quadrupole couplings of various elements lay typically 10% from the measured ones, and within 25% four times in five, though small ones can be far off."}, "notes": ["Spin–orbit coupling is left out, which can move the gradients at and beside Au. In our tests it moved some heavy elements' by next to nothing, and Bi's in Bi₂Se₃ by over half."], "caution": "Some of these results are doubtful; see the notes after them.", "values": {"sites": null}, "structure": {"cell": {"a": 4.494, "b": 13.489, "c": 6.401}, "sites": [["Mg", "2a", 0, 0, 0], ["Pd", "4l", 0, 0.5, 0.2417], ["Pd", "8n", 0, 0.1653, 0.2486], ["Au", "2d", 0, 0, 0.5], ["Au", "4i", 0, 0.3324, 0], ["Au", "4j", 0, 0.3355, 0.5]], "relaxed_in": "r²SCAN", "starting_structure": "a calculated one from the Alexandria database"}, "ground_state": {"method": "r²SCAN", "program": "dft", "energy_above_hull_meV_per_atom": 20, "magnetic_order": "none"}, "notes_on_the_results": {"notes": ["The gradients are for atoms at rest. Vzz is the tensor's principal value of largest size, in 10²¹ V/m², and η its asymmetry. C_Q is the size of eQVzz/h, for ¹⁹⁷Au, which has spin 3/2 and Q = +547 mb (Stone, IAEA, INDC(NDS)-0833, 2021). A site's number counts its element's sites in the structure's order. None is given as a value, since a gradient at Au didn't settle.", "At Au1, Vzz = −1.84 along b and η = 0.83, so ¹⁹⁷Au has C_Q = 24.4 MHz and its NQR line at 13.5 MHz.", "The gradient at Au2 didn't settle, since its Vzz of about −0.62 changes by 0.22 on a coarser mesh of k-points.", "At Au3, Vzz = +1.12 along b and η = 0.54, so ¹⁹⁷Au has C_Q = 14.8 MHz and its NQR line at 7.78 MHz. A coarser mesh of k-points changes it by 8%.", "By Löwdin's projections, Au1's d orbitals hold 9.77 electrons, and dxy + dx²−y² − (dxz + dyz)/2 − dz² is +0.01, with z along the axis of Vzz; Au3's d orbitals hold 9.76 electrons, and dxy + dx²−y² − (dxz + dyz)/2 − dz² is −0.01, with z along the axis of Vzz. These counts move charge from anions to cations, so they compare only between sites with like neighbours, and to about 0.03 electron. A positive imbalance makes Vzz more positive, but uneven p orbitals, which aren't counted, often outweigh it.", "Vzz at other sites: Mg +0.09, Pd1 −2.35 (with η = 0.89, so of unsure sign), Pd2 +1.81.", "At another element's site that isn't called unsure, a coarser mesh of k-points may change the gradient by up to a quarter, or by 0.04 × 10²¹ V/m² where it is small.", "The remaining notes are on the crystal's structure and ground state.", "Started from a learned potential's guess instead, DFT relaxes the crystal into another form, with space group Cmmm and 16.04 Å³ per atom, which is 10 meV per atom lower.", "Another structure of this formula, one from Alexandria in space group Immm, lies 10 meV per atom below the crystal."]}, "run_times": {"this_property": ["r²SCAN single point with electric field gradients, 2 runs (12 atoms, 800 eV cutoff): 35 s (480 k-points) and 91 s (960 k-points) on 16 vCPUs (Intel Xeon).", "r²SCAN single point (12 atoms, 480 k-points): 30 s on 16 vCPUs (Intel Xeon).", "Together these used 42 vCPU-minutes."]}}